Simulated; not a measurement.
{"formula": "KN2SO2F5", "space_group": "P2_1/m", "property": "electronic permittivity and Born charges", "method": {"name": "HSE06 perturbation theory, with the ions held, on the structure from r²SCAN+rVV10", "program": "dft", "known_error": "In our tests of HSE06 on 19 crystals without moments, the electronic permittivity was typically 2% from the measured one, and at worst 35% too low."}, "notes": ["The indices and the reflectance, at normal incidence, hold well below the gap and above the vibrations, and the polarisability is by Clausius and Mossotti's relation. A single permittivity is a mean over directions, and the single index and the reflectance follow from the mean electronic permittivity. The principal indices are listed lowest first, and the birefringence is their spread.", "Tensors have x along a and y in the plane of a and b, and a Born tensor is that of the atom at its site's listed position, with a row for each direction of the field. An element's sites are numbered in the structure's order.", "The remaining notes are on the crystal's structure and ground state.", "The gap in r²SCAN+rVV10 is typically 20 to 30% too narrow, by our tests."], "caution": "Some of these results are doubtful; see the notes after them.", "structure": {"cell": {"a": 5.091, "b": 5.287, "c": 10.544, "beta": 101.68}, "sites": [["K", "2e", 0.0386, 0.25, 0.1545], ["N", "2e", 0.297, 0.25, 0.8305], ["N", "2e", 0.515, 0.25, 0.9227], ["S", "2e", 0.3283, 0.25, 0.6729], ["O", "2e", 0.4705, 0.25, 0.0352], ["O", "2e", 0.7504, 0.25, 0.9053], ["F", "2e", 0.3313, 0.25, 0.5224], ["F", "4f", 0.0993, 0.0368, 0.643], ["F", "4f", 0.4471, 0.5318, 0.3118]], "relaxed_in": "r²SCAN+rVV10", "starting_structure": "a measured one from the Crystallography Open Database"}, "values": {"electronic_permittivity": 2.18, "refractive_index": 1.48, "principal_refractive_indices": [1.396, 1.48, 1.55], "birefringence": 0.155, "reflectance_below_the_gap": 0.037, "electronic_polarisability_Å3_per_formula_unit": 9.37, "electronic_permittivity_tensor": [[2.21, 0, 0.06], [0, 1.95, 0], [0.06, 0, 2.39]], "born_charges_e": [{"site": "K", "mean": 1.22, "tensor": [[1.39, 0, 0], [0, 1.26, 0], [0.01, 0, 1.01]]}, {"site": "N1", "mean": -1.04, "tensor": [[-1.02, 0, -0.55], [0, -0.65, 0], [-0.69, 0, -1.44]]}, {"site": "N2", "mean": 1.76, "tensor": [[2.36, 0, 0.04], [0, 0.41, 0], [0.71, 0, 2.53]]}, {"site": "S", "mean": 4.18, "tensor": [[3.65, 0, 0.54], [0, 3.93, 0], [-0.17, 0, 4.95]]}, {"site": "O1", "mean": -1.04, "tensor": [[-0.78, 0, 0.3], [0, -0.53, 0], [0.27, 0, -1.79]]}, {"site": "O2", "mean": -0.96, "tensor": [[-1.82, 0, 0.01], [0, -0.45, 0], [-0.3, 0, -0.62]]}, {"site": "F1", "mean": -0.78, "tensor": [[-0.48, 0, 0.09], [0, -0.45, 0], [0.17, 0, -1.4]]}, {"site": "F2", "mean": -0.85, "tensor": [[-0.83, -0.43, -0.2], [-0.39, -0.85, -0.11], [-0.21, -0.2, -0.85]]}, {"site": "F3", "mean": -0.83, "tensor": [[-0.82, -0.45, -0.02], [-0.45, -0.9, -0.01], [0.21, 0.15, -0.77]]}]}, "ground_state": {"method": "r²SCAN+rVV10", "program": "dft", "energy_above_hull_meV_per_atom": 296, "magnetic_order": "none"}, "notes_on_the_results": {"notes": ["Light that passes straight through the layers has indices of 1.396 and 1.486, which differ by 0.090.", "The structure's stability wasn't tested in HSE06. In r²SCAN+rVV10 a vibration at Γ is imaginary, at 30i cm⁻¹."]}, "run_times": {"this_property": ["HSE06 single point (22 atoms, 12 k-points): 19 s on 16 vCPUs (Intel Xeon).", "HSE06 DFPT permittivity and Born charges with their ground state (22 atoms, 12 k-points, further k-points of its own for the field's response): 50 s on 16 vCPUs (AMD EPYC).", "Together these used 18 vCPU-minutes."]}}